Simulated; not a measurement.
{"formula": "Ba3SiO5", "space_group": "I4/mcm", "property": "point defect", "of": {"defect": "interstitial O"}, "method": {"name": "DD-RSH-CAM supercell at one k-point, with the atoms held where r²SCAN left them after a search in PBEsol, and corrected for its size", "program": "VASP 6.6.1, with our DFT code for the band gap and the permittivities, and pydefect 0.10.1 for the correction", "known_error": "This sort of defect wasn't checked systematically, but donors' levels deeper than 0.1 eV were 0.4 eV from measured ones on average, and anion vacancies' 0.2 eV."}, "notes": ["Charges from 0 to −2 were calculated, in a supercell of 72 atoms whose images lie 10.3 Å apart. There, at one mean-value k-point, away from Γ, VASP relaxed nine defect structures with PBEsol, and then, with r²SCAN, the best at each charge that the defect held. A relaxation stops, often at its first step in the second functional, once it is predicted to gain under 4 meV more in the first or 8 meV in the second, and that gain is counted. One that runs out of steps may have up to 50 meV left. The size correction (after Kumagai and Oba) uses a static permittivity of 20 to 28 by axis.", "Only its likeliest places were calculated, so a lower one may have been missed. Only the nearest neighbours are listed, so longer bonds may be left out.", "In our tests on nine oxides of Zn, Cd or main-group metals, DD-RSH-CAM's gap was always wider than the measured one, by 0.7 eV on average. So this gap may be too wide, and levels may lie nearer one edge or both than is given.", "The remaining notes are on the crystal's structure and ground state.", "The gap in r²SCAN is typically 20 to 30% too narrow, by our tests."], "caution": "Some of these results are doubtful; see the notes after them.", "values": {"host_band_gap_eV": 6.52, "stable_charges": [0, -2], "further_charges_may_be_stable": true, "transition_levels": [{"charges": "0/-2", "above_valence_band_eV": 3.86, "below_conduction_band_eV": 2.67}]}, "structure": {"cell": {"a": 7.299, "c": 11.273}, "sites": [["Ba", "4a", 0, 0, 0.25], ["Ba", "8h", 0.1824, 0.6824, 0], ["Si", "4b", 0, 0.5, 0.25], ["O", "4c", 0, 0, 0], ["O", "16l", 0.1272, 0.6272, 0.3373]], "relaxed_in": "r²SCAN", "starting_structure": "a measured one from the Crystallography Open Database"}, "ground_state": {"method": "r²SCAN", "program": "our DFT code", "energy_above_hull_meV_per_atom": 0, "magnetic_order": "none"}, "notes_on_the_results": {"notes": ["VASP then ran DD-RSH-CAM on three of the defect's structures and on the perfect cell, with the atoms held. Those are the states that were stable in r²SCAN or might become so, and the hybrid hasn't tested any other charge. The valence-band top is the perfect cell's highest level, moved by r²SCAN's step from its k-point to the true top, and the gap of 6.5 eV is DD-RSH-CAM's by our DFT code. DD-RSH-CAM's share of exact exchange falls from 100% at short range to 28% at long range, which is the inverse of the crystal's electronic permittivity, and is half way between at 0.3 Å.", "As the Fermi level rises through the gap, the defect's charge goes from 0 to −2. (0/−2) lies 3.86 eV above the valence-band top and 2.67 eV below the conduction-band bottom. It takes more than one electron at once (negative U), and there the charge −1 lies 0.79 eV higher. No positive state was found to be stable in the gap.", "Counting from the valence-band top, the study from r²SCAN's energies, in HSE06's gap of 5.0 eV, has (0/−2) at 2.69 eV. That puts (0/−2) 2.33 eV below HSE06's conduction-band bottom.", "At a charge of −2, it has 1 Si at 1.73 Å and 3 Ba at 2.36 to 2.56 Å. At a charge of 0, it has 1 O at 1.44 Å, and one O atom has moved 0.7 Å away from it.", "At a charge of 0, DD-RSH-CAM leaves a force of 1.3 eV/Å, net of any in the perfect cell, on an atom, so that state might gain up to some tenths of an eV by relaxing.", "No run was made at a positive charge, since the search stops where PBEsol shows no level of the defect's own for more holes, so such a state isn't ruled out."]}, "run_times": {"this_property": ["Our DFT code, r²SCAN DFPT permittivity and Born charges with their ground state (18 atoms, 32 k-points, 32-point k-mesh for the density and further k-points of its own for the field's response): 11 s on 16 vCPUs (AMD EPYC).", "Our DFT code, RPA@r²SCAN dielectric matrix at one q-point with its ground state (18 atoms, 4 k-points, 1,253 empty bands, 150 eV screening cutoff): 41 s on 16 vCPUs (AMD EPYC).", "Our DFT code, DD-RSH-CAM single point (18 atoms, 16 k-points): 22 s on 16 vCPUs (AMD EPYC).", "Our DFT code, DD-RSH-CAM's screened stand-in single point with band energies (18 atoms, 16 k-points, bands at 1 k-point): 37 s on 16 vCPUs (AMD EPYC).", "Our DFT code, r²SCAN single point (18 atoms, 32 k-points): 8 s on 4 vCPUs (AMD EPYC).", "Our DFT code, HSE06 single point with band energies (18 atoms, 16 k-points, bands at 1 k-point): 31 s on 16 vCPUs (AMD EPYC).", "Our DFT code, r²SCAN single point with band energies (18 atoms, 75 k-points, bands at 4 k-points): 6 s on 4 vCPUs (AMD EPYC).", "Our DFT code, r²SCAN DFPT Γ-point phonons, permittivity and Born charges with their ground state (18 atoms, 32 k-points, 32-point k-mesh for the density and further k-points of its own for the field's response): 26 s on 16 vCPUs (AMD EPYC).", "pydefect, finite-size charge corrections, 8 runs: 2 s each on 4 vCPUs, summing to 16 s.", "Its runs, timed or not, include those on the perfect crystal, and the semilocal search for the defect's structures."]}}